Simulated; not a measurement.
{"series": "Wet etching of Si(OH)₃–OSiH₃, with 3 further water molecules", "what_changes": "the etchant", "about": "These values are gathered from the members' own records, and the series may have further members that aren't given here. A pair of members is compared in the methods that have both. The methods disagree on it if two put it in opposite orders, each by more than any stated margin, and it's otherwise too close to tell if one is within that margin. Signs are counted likewise. A percentage is null where the mean size is within the margin. Agreement between methods doesn't show that they're right.", "quantities": [{"quantity": "the free-energy barrier at 25 °C, in kJ/mol, as the largest rise from the separate reactants, their complex or an intermediate", "methods_and_checks": ["Each cluster is a free molecule, whose name gives the bond that breaks after a dash, or as atoms 1 and 2 of its SMILES, and one step's rate isn't a film's etch rate. The functionals' values are def2-TZVPD single points by PySCF 2.15.1, in SMD water unless another continuum is named, on B3LYP-D4's structures, which a learned potential proposed, and with B3LYP-D4's vibrations. Any CCSD(T) is Psi4 1.11's DLPNO, with MP2's correction to the basis limit and ωB97M-V's solvation. The separate reactants are the cluster alone, and the etchant with its waters, each at 1 mol/L but for water, which is pure. Every method's barrier is along the path whose top is the lowest found by ωB97M-V, though it may start from a minimum beside that path, and every method's highest free energy is on that same path, which needn't be the lowest by the other methods. These calculations missed their check against measurements. ωB97M-V's barriers are 13 kJ/mol (17%) off on average for molecules in water, and order 49 of 53 clearly different pairs rightly, but its differences are about as far off as the measured ones are large. Against films' etch rates it's 27 kJ/mol (30%) off for Si, Ge and their compounds, and 44 (54%) too low for metals' oxides. It orders only 24 of 35 clear pairs of films rightly, and wrongly makes nitride faster than silica in dilute HF, and Ge slower than Si in H₂O₂.", {"for": ["OH⁻", "H₃O⁺ (hydrolysis)", "water, helped by HF", "water, helped by F⁻", "water, helped by H₃PO₄", "water, helped by H₂PO₄⁻", "water, helped by H₂SO₄", "water, helped by NH₃", "water, helped by NH₄⁺", "water, helped by ethylenediamine", "OH⁻ with N(CH₃)₄⁺", "water, helped by acetic acid"], "about": "Water's own path also runs in such a bath, so a barrier above water's doesn't mean that this etchant slows the step."}, {"for": ["H₃O⁺ (hydrolysis)"], "about": "H₃O⁺ has to stay beside the bond, and one of its own few waters attacks, so its barrier is probably higher than in a bath. "}, {"for": ["two HF", "HF with H₃O⁺", "F⁻ with NH₄⁺", "HF₂⁻ with NH₄⁺", "HF with HCl", "HF with acetic acid", "HF with H₃PO₄", "H₃PO₄ with H₃O⁺", "H₂SO₄", "water, helped by H₂SO₄", "HCl", "OH⁻ with N(CH₃)₄⁺"], "about": "The etchant's parts start together, and the cost of bringing them together from a dilute bath is left out."}], "members": [{"member": "water", "note": "Associative.", "ωB97M-V": 85.5, "PBE0-D3(BJ)": 79.7, "r²SCAN-D4": 72.7, "LC-ωPBE-D3(BJ)": 84.4, "CCSD(T)": 95.3, "ωB97M-V in C-PCM": 92.6}, {"member": "OH⁻", "note": "Associative.", "ωB97M-V": 55.4, "PBE0-D3(BJ)": 64.0, "LC-ωPBE-D3(BJ)": 59.8, "ωB97M-V in C-PCM": 52.2}, {"member": "H₃O⁺ (hydrolysis)", "note": "Associative.", "PBE0-D3(BJ)": 86.2, "r²SCAN-D4": 81.3, "LC-ωPBE-D3(BJ)": 86.9, "CCSD(T)": 91.8, "ωB97M-V in C-PCM": 84.5}, {"member": "HF", "note": "Associative.", "ωB97M-V": 56.7, "PBE0-D3(BJ)": 58.3, "r²SCAN-D4": 49.1, "LC-ωPBE-D3(BJ)": 59.0, "CCSD(T)": 66.8, "ωB97M-V in C-PCM": 67.5}, {"member": "F⁻", "note": "Associative.", "ωB97M-V": 57.1, "PBE0-D3(BJ)": 58.0, "r²SCAN-D4": 48.9, "LC-ωPBE-D3(BJ)": 68.0, "CCSD(T)": 59.6, "ωB97M-V in C-PCM": 52.3}, {"member": "HF₂⁻", "note": "Associative.", "ωB97M-V": 54.3, "PBE0-D3(BJ)": 54.3, "r²SCAN-D4": 41.3, "LC-ωPBE-D3(BJ)": 61.2, "CCSD(T)": 66.5, "ωB97M-V in C-PCM": 50.2}, {"member": "two HF", "note": "Associative. Its zero leaves out the coming together of HF and HF from a dilute bath, whose free energy is +4 kJ/mol by ωB97M-V at 1 mol/L, from three waters round each.", "ωB97M-V": 57.1, "PBE0-D3(BJ)": 60.8, "r²SCAN-D4": 51.8, "LC-ωPBE-D3(BJ)": 62.2, "CCSD(T)": 66.6, "ωB97M-V in C-PCM": 66.3}, {"member": "H₂F₃⁻", "note": "Associative.", "ωB97M-V": 45.7, "PBE0-D3(BJ)": 54.1, "LC-ωPBE-D3(BJ)": 55.8, "ωB97M-V in C-PCM": 48.2}, {"member": "HF with H₃O⁺", "note": "Associative. Its zero leaves out the coming together of HF and H₃O⁺ from a dilute bath, whose free energy is +21 kJ/mol by ωB97M-V at 1 mol/L, from three waters round each.", "ωB97M-V": 62.5, "PBE0-D3(BJ)": 65.8, "r²SCAN-D4": 60.1, "LC-ωPBE-D3(BJ)": 67.4, "CCSD(T)": 70.0, "ωB97M-V in C-PCM": 73.5}, {"member": "F⁻ with NH₄⁺", "note": "Associative. Its zero leaves out the coming together of F⁻ and NH₄⁺ from a dilute bath, whose free energy is −6 kJ/mol by ωB97M-V at 1 mol/L, from three waters round each.", "ωB97M-V": 71.8, "PBE0-D3(BJ)": 69.8, "r²SCAN-D4": 63.4, "LC-ωPBE-D3(BJ)": 81.3, "ωB97M-V in C-PCM": 64.5}, {"member": "HF₂⁻ with NH₄⁺", "note": "Associative. Its zero leaves out the coming together of HF₂⁻ and NH₄⁺ from a dilute bath, whose free energy is +11 kJ/mol by ωB97M-V at 1 mol/L, from three waters round each.", "ωB97M-V": 49.9}, {"member": "HF with HCl", "note": "Associative. Its zero leaves out the coming together of Cl⁻, H₃O⁺ and HF from a dilute bath, whose free energy is +45 kJ/mol by ωB97M-V at 1 mol/L, from three waters round each.", "ωB97M-V": 57.0, "PBE0-D3(BJ)": 60.2, "r²SCAN-D4": 54.0, "LC-ωPBE-D3(BJ)": 61.8, "CCSD(T)": 61.8, "ωB97M-V in C-PCM": 63.8}, {"member": "HF with acetic acid", "note": "Associative. Its zero leaves out the coming together of C₂H₄O₂ and HF from a dilute bath, whose free energy is +5 kJ/mol by ωB97M-V at 1 mol/L, from three waters round each. Its record lists a doubt.", "ωB97M-V": 46.2, "PBE0-D3(BJ)": 47.1, "r²SCAN-D4": 39.1, "LC-ωPBE-D3(BJ)": 49.0, "ωB97M-V in C-PCM": 54.7}, {"member": "HF with H₃PO₄", "note": "Associative. Its zero leaves out the coming together of HF and H₃PO₄ from a dilute bath, whose free energy is +3 kJ/mol by ωB97M-V at 1 mol/L, from three waters round each.", "ωB97M-V": 52.0, "PBE0-D3(BJ)": 49.8, "r²SCAN-D4": 43.0, "LC-ωPBE-D3(BJ)": 52.8, "ωB97M-V in C-PCM": 58.6}, {"member": "water, helped by HF", "note": "Associative.", "ωB97M-V": 86.9, "PBE0-D3(BJ)": 84.0, "r²SCAN-D4": 76.5, "LC-ωPBE-D3(BJ)": 87.8, "ωB97M-V in C-PCM": 96.5}, {"member": "water, helped by F⁻", "note": "Associative.", "ωB97M-V": 85.3, "PBE0-D3(BJ)": 86.9, "r²SCAN-D4": 79.0, "LC-ωPBE-D3(BJ)": 92.5, "CCSD(T)": 94.8, "ωB97M-V in C-PCM": 78.4}, {"member": "H₃PO₄", "note": "Associative.", "ωB97M-V": 69.3, "PBE0-D3(BJ)": 68.3, "r²SCAN-D4": 65.6, "LC-ωPBE-D3(BJ)": 70.4, "CCSD(T)": 77.3, "ωB97M-V in C-PCM": 70.9}, {"member": "H₂PO₄⁻", "note": "Associative.", "ωB97M-V": 61.8, "PBE0-D3(BJ)": 65.4, "r²SCAN-D4": 62.1, "LC-ωPBE-D3(BJ)": 64.2}, {"member": "H₃PO₄ with H₃O⁺", "note": "Associative. Its zero leaves out the coming together of H₃PO₄ and H₃O⁺ from a dilute bath, whose free energy is +10 kJ/mol by ωB97M-V at 1 mol/L, from three waters round each. Its record lists a doubt.", "ωB97M-V": 81.1, "PBE0-D3(BJ)": 79.1, "r²SCAN-D4": 76.3, "LC-ωPBE-D3(BJ)": 81.4, "ωB97M-V in C-PCM": 102.1}, {"member": "water, helped by H₃PO₄", "note": "Associative.", "ωB97M-V": 82.8, "PBE0-D3(BJ)": 79.6, "r²SCAN-D4": 73.4, "LC-ωPBE-D3(BJ)": 83.2, "CCSD(T)": 94.7, "ωB97M-V in C-PCM": 85.5}, {"member": "water, helped by H₂PO₄⁻", "note": "Associative.", "ωB97M-V": 57.1, "PBE0-D3(BJ)": 54.5, "r²SCAN-D4": 48.7, "LC-ωPBE-D3(BJ)": 52.9, "ωB97M-V in C-PCM": 52.7}, {"member": "H₂SO₄", "note": "Associative. Its zero leaves out the coming together of HSO₄⁻ and H₃O⁺ from a dilute bath, whose free energy is +21 kJ/mol by ωB97M-V at 1 mol/L, from three waters round each.", "ωB97M-V": 65.8, "PBE0-D3(BJ)": 69.2, "r²SCAN-D4": 66.5, "LC-ωPBE-D3(BJ)": 69.9, "ωB97M-V in C-PCM": 65.0}, {"member": "water, helped by H₂SO₄", "note": "Associative. Its zero leaves out the coming together of HSO₄⁻ and H₃O⁺ from a dilute bath, whose free energy is +13 kJ/mol by ωB97M-V at 1 mol/L, from three waters round each.", "ωB97M-V": 72.7, "PBE0-D3(BJ)": 75.0, "r²SCAN-D4": 70.0, "LC-ωPBE-D3(BJ)": 74.8, "ωB97M-V in C-PCM": 69.6}, {"member": "HCl", "note": "Associative. Its zero leaves out the coming together of Cl⁻ and H₃O⁺ from a dilute bath, whose free energy is +22 kJ/mol by ωB97M-V at 1 mol/L, from three waters round each. Its record lists a doubt.", "ωB97M-V": 85.3, "PBE0-D3(BJ)": 93.4, "r²SCAN-D4": 94.2, "LC-ωPBE-D3(BJ)": 89.1, "CCSD(T)": 86.9, "ωB97M-V in C-PCM": 84.4}, {"member": "NH₃", "note": "Associative.", "ωB97M-V": 114.7, "PBE0-D3(BJ)": 107.9, "r²SCAN-D4": 101.4, "LC-ωPBE-D3(BJ)": 115.3, "CCSD(T)": 124.9, "ωB97M-V in C-PCM": 115.0}, {"member": "water, helped by NH₃", "note": "Associative.", "ωB97M-V": 62.6, "PBE0-D3(BJ)": 59.0, "r²SCAN-D4": 53.2, "LC-ωPBE-D3(BJ)": 64.7, "ωB97M-V in C-PCM": 68.3}, {"member": "water, helped by NH₄⁺", "note": "Associative.", "ωB97M-V": 95.0, "PBE0-D3(BJ)": 86.8, "r²SCAN-D4": 79.1, "LC-ωPBE-D3(BJ)": 93.9, "ωB97M-V in C-PCM": 104.3}, {"member": "water, helped by ethylenediamine", "note": "Associative.", "ωB97M-V": 48.8, "PBE0-D3(BJ)": 57.7, "r²SCAN-D4": 53.6, "LC-ωPBE-D3(BJ)": 52.2, "ωB97M-V in C-PCM": 53.4}, {"member": "OH⁻ with N(CH₃)₄⁺", "note": "Associative. Its zero leaves out the coming together of C₄H₁₂N⁺ and OH⁻ from a dilute bath, whose free energy is +6 kJ/mol by ωB97M-V at 1 mol/L, from three waters round each.", "ωB97M-V": 52.5, "PBE0-D3(BJ)": 59.3, "r²SCAN-D4": 53.4, "LC-ωPBE-D3(BJ)": 57.4, "ωB97M-V in C-PCM": 50.9}, {"member": "NH₂O⁻", "note": "Associative.", "ωB97M-V": 56.0, "PBE0-D3(BJ)": 66.4, "r²SCAN-D4": 60.3, "LC-ωPBE-D3(BJ)": 62.8, "CCSD(T)": 59.8, "ωB97M-V in C-PCM": 58.9}, {"member": "NH₂OH, by its O", "note": "Associative.", "ωB97M-V": 86.7, "PBE0-D3(BJ)": 86.4, "r²SCAN-D4": 79.9, "LC-ωPBE-D3(BJ)": 88.5, "ωB97M-V in C-PCM": 88.2}, {"member": "HO₂⁻, keeping its O–O bond", "note": "Associative.", "ωB97M-V": 66.1, "PBE0-D3(BJ)": 69.5, "r²SCAN-D4": 64.0, "LC-ωPBE-D3(BJ)": 71.7, "CCSD(T)": 68.2, "ωB97M-V in C-PCM": 60.1}, {"member": "H₂O₂, keeping its O–O bond", "note": "Associative.", "ωB97M-V": 89.8, "PBE0-D3(BJ)": 94.7, "r²SCAN-D4": 85.5, "LC-ωPBE-D3(BJ)": 97.7, "CCSD(T)": 98.2, "ωB97M-V in C-PCM": 88.4}, {"member": "acetic acid", "note": "Associative.", "ωB97M-V": 79.2, "PBE0-D3(BJ)": 79.9, "r²SCAN-D4": 73.5, "LC-ωPBE-D3(BJ)": 80.1, "ωB97M-V in C-PCM": 88.0}, {"member": "water, helped by acetic acid", "note": "Associative.", "ωB97M-V": 84.5, "PBE0-D3(BJ)": 81.9, "r²SCAN-D4": 75.8, "LC-ωPBE-D3(BJ)": 85.7, "ωB97M-V in C-PCM": 90.3}]}, {"quantity": "the path's highest free energy above the separate reactants at 25 °C, in kJ/mol", "methods_and_checks": ["Each cluster is a free molecule, whose name gives the bond that breaks after a dash, or as atoms 1 and 2 of its SMILES, and one step's rate isn't a film's etch rate. The functionals' values are def2-TZVPD single points by PySCF 2.15.1, in SMD water unless another continuum is named, on B3LYP-D4's structures, which a learned potential proposed, and with B3LYP-D4's vibrations. Any CCSD(T) is Psi4 1.11's DLPNO, with MP2's correction to the basis limit and ωB97M-V's solvation. The separate reactants are the cluster alone, and the etchant with its waters, each at 1 mol/L but for water, which is pure. Every method's barrier is along the path whose top is the lowest found by ωB97M-V, though it may start from a minimum beside that path, and every method's highest free energy is on that same path, which needn't be the lowest by the other methods. These calculations missed their check against measurements. ωB97M-V's barriers are 13 kJ/mol (17%) off on average for molecules in water, and order 49 of 53 clearly different pairs rightly, but its differences are about as far off as the measured ones are large. Against films' etch rates it's 27 kJ/mol (30%) off for Si, Ge and their compounds, and 44 (54%) too low for metals' oxides. It orders only 24 of 35 clear pairs of films rightly, and wrongly makes nitride faster than silica in dilute HF, and Ge slower than Si in H₂O₂.", {"for": ["OH⁻", "H₃O⁺ (hydrolysis)", "water, helped by HF", "water, helped by F⁻", "water, helped by H₃PO₄", "water, helped by H₂PO₄⁻", "water, helped by H₂SO₄", "water, helped by NH₃", "water, helped by NH₄⁺", "water, helped by ethylenediamine", "OH⁻ with N(CH₃)₄⁺", "water, helped by acetic acid"], "about": "Water's own path also runs in such a bath, so a barrier above water's doesn't mean that this etchant slows the step."}, {"for": ["H₃O⁺ (hydrolysis)"], "about": "H₃O⁺ has to stay beside the bond, and one of its own few waters attacks, so its barrier is probably higher than in a bath. "}, {"for": ["two HF", "HF with H₃O⁺", "F⁻ with NH₄⁺", "HF₂⁻ with NH₄⁺", "HF with HCl", "HF with acetic acid", "HF with H₃PO₄", "H₃PO₄ with H₃O⁺", "H₂SO₄", "water, helped by H₂SO₄", "HCl", "OH⁻ with N(CH₃)₄⁺"], "about": "The etchant's parts start together, and the cost of bringing them together from a dilute bath is left out."}], "members": [{"member": "water", "ωB97M-V": 85.5, "PBE0-D3(BJ)": 79.7, "r²SCAN-D4": 72.7, "LC-ωPBE-D3(BJ)": 84.4, "CCSD(T)": 95.3, "ωB97M-V in C-PCM": 92.6}, {"member": "OH⁻", "ωB97M-V": 37.4, "PBE0-D3(BJ)": 42.7, "LC-ωPBE-D3(BJ)": 46.1, "CCSD(T)": 41.6, "ωB97M-V in C-PCM": 31.7}, {"member": "H₃O⁺ (hydrolysis)", "PBE0-D3(BJ)": 86.2, "r²SCAN-D4": 81.3, "LC-ωPBE-D3(BJ)": 86.9, "CCSD(T)": 91.8, "ωB97M-V in C-PCM": 84.5}, {"member": "HF", "ωB97M-V": 56.7, "PBE0-D3(BJ)": 58.3, "r²SCAN-D4": 49.1, "LC-ωPBE-D3(BJ)": 59.0, "CCSD(T)": 66.8, "ωB97M-V in C-PCM": 67.5}, {"member": "F⁻", "ωB97M-V": 57.1, "PBE0-D3(BJ)": 58.0, "r²SCAN-D4": 47.3, "LC-ωPBE-D3(BJ)": 68.0, "CCSD(T)": 59.6, "ωB97M-V in C-PCM": 52.3}, {"member": "HF₂⁻", "ωB97M-V": 54.3, "PBE0-D3(BJ)": 54.3, "r²SCAN-D4": 41.3, "LC-ωPBE-D3(BJ)": 61.2, "CCSD(T)": 66.5, "ωB97M-V in C-PCM": 50.2}, {"member": "two HF", "ωB97M-V": 57.1, "PBE0-D3(BJ)": 60.8, "r²SCAN-D4": 51.8, "LC-ωPBE-D3(BJ)": 62.2, "CCSD(T)": 66.6, "ωB97M-V in C-PCM": 66.3}, {"member": "H₂F₃⁻", "ωB97M-V": 45.7, "PBE0-D3(BJ)": 54.1, "LC-ωPBE-D3(BJ)": 55.8, "ωB97M-V in C-PCM": 48.2}, {"member": "HF with H₃O⁺", "ωB97M-V": 62.5, "PBE0-D3(BJ)": 65.8, "r²SCAN-D4": 60.1, "LC-ωPBE-D3(BJ)": 67.4, "CCSD(T)": 70.0, "ωB97M-V in C-PCM": 73.5}, {"member": "F⁻ with NH₄⁺", "ωB97M-V": 71.8, "PBE0-D3(BJ)": 69.8, "r²SCAN-D4": 63.4, "LC-ωPBE-D3(BJ)": 81.3, "ωB97M-V in C-PCM": 64.5}, {"member": "HF₂⁻ with NH₄⁺", "ωB97M-V": 49.9}, {"member": "HF with HCl", "ωB97M-V": 57.0, "PBE0-D3(BJ)": 60.2, "r²SCAN-D4": 54.0, "LC-ωPBE-D3(BJ)": 61.8, "CCSD(T)": 61.8, "ωB97M-V in C-PCM": 63.8}, {"member": "HF with acetic acid", "ωB97M-V": 46.2, "PBE0-D3(BJ)": 47.1, "r²SCAN-D4": 39.1, "LC-ωPBE-D3(BJ)": 49.0, "ωB97M-V in C-PCM": 54.7}, {"member": "HF with H₃PO₄", "ωB97M-V": 52.0, "PBE0-D3(BJ)": 49.8, "r²SCAN-D4": 43.0, "LC-ωPBE-D3(BJ)": 52.8, "ωB97M-V in C-PCM": 58.6}, {"member": "water, helped by HF", "ωB97M-V": 86.9, "PBE0-D3(BJ)": 84.0, "r²SCAN-D4": 76.5, "LC-ωPBE-D3(BJ)": 87.8, "ωB97M-V in C-PCM": 96.5}, {"member": "water, helped by F⁻", "ωB97M-V": 85.3, "PBE0-D3(BJ)": 86.9, "r²SCAN-D4": 79.0, "LC-ωPBE-D3(BJ)": 92.5, "CCSD(T)": 94.8, "ωB97M-V in C-PCM": 78.4}, {"member": "H₃PO₄", "ωB97M-V": 69.3, "PBE0-D3(BJ)": 68.3, "r²SCAN-D4": 65.6, "LC-ωPBE-D3(BJ)": 70.4, "CCSD(T)": 77.3, "ωB97M-V in C-PCM": 70.9}, {"member": "H₂PO₄⁻", "ωB97M-V": 61.8, "PBE0-D3(BJ)": 63.8, "r²SCAN-D4": 59.5, "LC-ωPBE-D3(BJ)": 64.2}, {"member": "H₃PO₄ with H₃O⁺", "ωB97M-V": 81.1, "PBE0-D3(BJ)": 79.1, "r²SCAN-D4": 76.3, "LC-ωPBE-D3(BJ)": 81.4, "ωB97M-V in C-PCM": 102.1}, {"member": "water, helped by H₃PO₄", "ωB97M-V": 82.8, "PBE0-D3(BJ)": 79.6, "r²SCAN-D4": 73.4, "LC-ωPBE-D3(BJ)": 83.2, "CCSD(T)": 94.7, "ωB97M-V in C-PCM": 85.5}, {"member": "water, helped by H₂PO₄⁻", "ωB97M-V": 57.1, "PBE0-D3(BJ)": 54.5, "r²SCAN-D4": 48.7, "LC-ωPBE-D3(BJ)": 52.9, "ωB97M-V in C-PCM": 52.7}, {"member": "H₂SO₄", "ωB97M-V": 65.8, "PBE0-D3(BJ)": 69.2, "r²SCAN-D4": 66.5, "LC-ωPBE-D3(BJ)": 69.9, "ωB97M-V in C-PCM": 65.0}, {"member": "water, helped by H₂SO₄", "ωB97M-V": 72.7, "PBE0-D3(BJ)": 75.0, "r²SCAN-D4": 70.0, "LC-ωPBE-D3(BJ)": 74.8, "ωB97M-V in C-PCM": 69.6}, {"member": "HCl", "ωB97M-V": 85.3, "PBE0-D3(BJ)": 93.4, "r²SCAN-D4": 94.2, "LC-ωPBE-D3(BJ)": 89.1, "CCSD(T)": 86.9, "ωB97M-V in C-PCM": 84.4}, {"member": "NH₃", "ωB97M-V": 114.7, "PBE0-D3(BJ)": 107.9, "r²SCAN-D4": 101.4, "LC-ωPBE-D3(BJ)": 115.3, "CCSD(T)": 124.9, "ωB97M-V in C-PCM": 115.0}, {"member": "water, helped by NH₃", "ωB97M-V": 62.6, "PBE0-D3(BJ)": 59.0, "r²SCAN-D4": 53.2, "LC-ωPBE-D3(BJ)": 64.7, "ωB97M-V in C-PCM": 68.3}, {"member": "water, helped by NH₄⁺", "ωB97M-V": 95.0, "PBE0-D3(BJ)": 86.8, "r²SCAN-D4": 79.1, "LC-ωPBE-D3(BJ)": 93.9, "ωB97M-V in C-PCM": 104.3}, {"member": "water, helped by ethylenediamine", "ωB97M-V": 48.8, "PBE0-D3(BJ)": 50.1, "r²SCAN-D4": 41.7, "LC-ωPBE-D3(BJ)": 49.7, "ωB97M-V in C-PCM": 53.4}, {"member": "OH⁻ with N(CH₃)₄⁺", "ωB97M-V": 29.8, "PBE0-D3(BJ)": 34.1, "r²SCAN-D4": 26.6, "LC-ωPBE-D3(BJ)": 37.7, "ωB97M-V in C-PCM": 21.4}, {"member": "NH₂O⁻", "ωB97M-V": 32.6, "PBE0-D3(BJ)": 38.3, "r²SCAN-D4": 31.8, "LC-ωPBE-D3(BJ)": 41.0, "CCSD(T)": 38.5, "ωB97M-V in C-PCM": 28.8}, {"member": "NH₂OH, by its O", "ωB97M-V": 86.7, "PBE0-D3(BJ)": 86.4, "r²SCAN-D4": 79.9, "LC-ωPBE-D3(BJ)": 88.5, "ωB97M-V in C-PCM": 88.2}, {"member": "HO₂⁻, keeping its O–O bond", "ωB97M-V": 61.2, "PBE0-D3(BJ)": 59.5, "r²SCAN-D4": 52.2, "LC-ωPBE-D3(BJ)": 69.0, "CCSD(T)": 66.0, "ωB97M-V in C-PCM": 50.6}, {"member": "H₂O₂, keeping its O–O bond", "ωB97M-V": 89.8, "PBE0-D3(BJ)": 94.7, "r²SCAN-D4": 85.5, "LC-ωPBE-D3(BJ)": 97.7, "CCSD(T)": 98.2, "ωB97M-V in C-PCM": 88.4}, {"member": "acetic acid", "ωB97M-V": 79.2, "PBE0-D3(BJ)": 79.9, "r²SCAN-D4": 73.5, "LC-ωPBE-D3(BJ)": 80.1, "ωB97M-V in C-PCM": 88.0}, {"member": "water, helped by acetic acid", "ωB97M-V": 84.5, "PBE0-D3(BJ)": 81.9, "r²SCAN-D4": 75.8, "LC-ωPBE-D3(BJ)": 85.7, "ωB97M-V in C-PCM": 90.3}]}, {"quantity": "the free energy of the whole reaction with the neutral reagent, between separate molecules with no explicit water at 25 °C, in kJ/mol", "methods_and_checks": ["Each cluster is a free molecule, whose name gives the bond that breaks after a dash, or as atoms 1 and 2 of its SMILES, and one step's rate isn't a film's etch rate. The functionals' values are def2-TZVPD single points by PySCF 2.15.1, in SMD water unless another continuum is named, on B3LYP-D4's structures, which a learned potential proposed, and with B3LYP-D4's vibrations. Any CCSD(T) is Psi4 1.11's DLPNO, with MP2's correction to the basis limit and ωB97M-V's solvation. The separate reactants are the cluster alone, and the etchant with its waters, each at 1 mol/L but for water, which is pure.", "Against eight measured equilibria, ωB97M-V's net reactions are 28 kJ/mol (109%) too favourable for the four in which HF replaces a borate's OH, and 6 (47%) off on average for the rest.", {"for": ["HF"], "about": "Against the NBS tables (Wagman et al., J. Phys. Chem. Ref. Data 11, Suppl. 2, 1982), ωB97M-V in SMD hydrates a lone HF 14 kJ/mol (43%) too weakly, and a water 4 kJ/mol (16%) too strongly, which by itself makes the side with HF too high."}], "members": [{"member": "water", "ωB97M-V": 4.7, "PBE0-D3(BJ)": 5.0, "r²SCAN-D4": 3.9, "LC-ωPBE-D3(BJ)": 6.6, "CCSD(T)": 7.1, "ωB97M-V in C-PCM": 5.4}, {"member": "HF", "ωB97M-V": -29.5, "PBE0-D3(BJ)": -27.8, "r²SCAN-D4": -32.4, "LC-ωPBE-D3(BJ)": -26.5, "CCSD(T)": -28.0, "ωB97M-V in C-PCM": -26.4}, {"member": "H₃PO₄", "ωB97M-V": 12.1, "PBE0-D3(BJ)": 12.0, "r²SCAN-D4": 12.3, "LC-ωPBE-D3(BJ)": 12.2, "CCSD(T)": 12.9, "ωB97M-V in C-PCM": 11.0}, {"member": "H₂SO₄", "ωB97M-V": 19.1, "PBE0-D3(BJ)": 19.3, "r²SCAN-D4": 19.0, "LC-ωPBE-D3(BJ)": 19.5, "CCSD(T)": 20.1, "ωB97M-V in C-PCM": 19.7}, {"member": "HCl", "ωB97M-V": 14.4, "PBE0-D3(BJ)": 9.7, "r²SCAN-D4": 13.2, "LC-ωPBE-D3(BJ)": 14.6, "CCSD(T)": 17.4, "ωB97M-V in C-PCM": 20.6}, {"member": "NH₃", "ωB97M-V": 49.1, "PBE0-D3(BJ)": 47.3, "r²SCAN-D4": 51.2, "LC-ωPBE-D3(BJ)": 47.7, "CCSD(T)": 52.0, "ωB97M-V in C-PCM": 55.4}, {"member": "NH₂OH, by its O", "ωB97M-V": 18.7, "PBE0-D3(BJ)": 20.6, "r²SCAN-D4": 17.8, "LC-ωPBE-D3(BJ)": 22.3, "CCSD(T)": 19.9, "ωB97M-V in C-PCM": 22.3}, {"member": "H₂O₂, keeping its O–O bond", "ωB97M-V": 28.5, "PBE0-D3(BJ)": 30.2, "r²SCAN-D4": 25.7, "LC-ωPBE-D3(BJ)": 32.7, "CCSD(T)": 29.8, "ωB97M-V in C-PCM": 28.2}, {"member": "acetic acid", "ωB97M-V": 28.0, "PBE0-D3(BJ)": 29.9, "r²SCAN-D4": 28.5, "LC-ωPBE-D3(BJ)": 30.6, "CCSD(T)": 29.7, "ωB97M-V in C-PCM": 28.7}], "agreement": {"margin": 4.0, "all methods": {"on_each_member's_sign": {"agree": 8, "disagree": 0, "too_close_to_tell": 1}, "on_each_pair's_order": {"agree": 31, "disagree": 0, "too_close_to_tell": 5}}, "PBE0-D3(BJ) against ωB97M-V": {"on_each_member's_sign": {"agree": 9, "disagree": 0}, "on_each_pair's_order": {"agree": 33, "disagree": 0, "too_close_to_tell": 3}, "mean_difference": 0.122, "mean_absolute_difference_as_percent_of_the_mean_size": 7.0, "mean_absolute_difference_in_changes_between_members_as_percent_of_their_mean_size": 10.1}, "r²SCAN-D4 against ωB97M-V": {"on_each_member's_sign": {"agree": 8, "disagree": 0, "too_close_to_tell": 1}, "on_each_pair's_order": {"agree": 33, "disagree": 0, "too_close_to_tell": 3}, "mean_difference": -0.656, "mean_absolute_difference_as_percent_of_the_mean_size": 5.6, "mean_absolute_difference_in_changes_between_members_as_percent_of_their_mean_size": 7.9}, "LC-ωPBE-D3(BJ) against ωB97M-V": {"on_each_member's_sign": {"agree": 9, "disagree": 0}, "on_each_pair's_order": {"agree": 33, "disagree": 0, "too_close_to_tell": 3}, "mean_difference": 1.62, "mean_absolute_difference_as_percent_of_the_mean_size": 8.5, "mean_absolute_difference_in_changes_between_members_as_percent_of_their_mean_size": 9.6}, "CCSD(T) against ωB97M-V": {"on_each_member's_sign": {"agree": 9, "disagree": 0}, "on_each_pair's_order": {"agree": 31, "disagree": 0, "too_close_to_tell": 5}, "mean_difference": 1.76, "mean_absolute_difference_as_percent_of_the_mean_size": 7.7, "mean_absolute_difference_in_changes_between_members_as_percent_of_their_mean_size": 4.1}, "ωB97M-V in C-PCM against ωB97M-V": {"on_each_member's_sign": {"agree": 9, "disagree": 0}, "on_each_pair's_order": {"agree": 31, "disagree": 0, "too_close_to_tell": 5}, "mean_difference": 2.2, "mean_absolute_difference_as_percent_of_the_mean_size": 11.1, "mean_absolute_difference_in_changes_between_members_as_percent_of_their_mean_size": 13.6}}}]}